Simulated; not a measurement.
{"formula": "Y3IrO7", "space_group": "Cmcm", "property": "lattice thermal conductivity", "of": {"temperature_K": 300}, "method": {"name": "harmonic phonons by finite displacements in r²SCAN", "program": "Our DFT code for the forces and phonopy 4.13 for the interpolation, with our own scripts for the force constants and sums", "known_error": "In our tests of r²SCAN, 11 of 136 crystals with a measured structure had an imaginary mode, and in 7 crystals whose lowest mode was at 20i to 73i cm⁻¹, VASP's lay within 9 cm⁻¹ of it."}, "notes": ["Its magnetic state has less symmetry than its space group, as has any distortion that comes with it, which can split modes, and where it makes two kinds of one named point, the softer is listed.", "Wavevectors q are in the reciprocal axes of the conventional cell.", "The values leave out spin–orbit coupling.", "The remaining notes are on the crystal's structure and ground state.", "The magnetic orders were compared without spin–orbit coupling, which is strong on Ir, and can change which is lowest.", "r²SCAN can choose the wrong magnetic order, or give one to a crystal that really has none."], "caution": "The crystal's structure or ground state is in some doubt; see the notes after the results.", "structure": {"cell": {"a": 7.414, "b": 10.44, "c": 7.356}, "sites": [["Y", "4a", 0, 0, 0], ["Y", "8g", 0.2339, 0.2663, 0.25], ["Ir", "4b", 0, 0.5, 0], ["O", "4c", 0, 0.1365, 0.25], ["O", "4c", 0, 0.4286, 0.25], ["O", "4c", 0, 0.8685, 0.25], ["O", "16h", 0.1974, 0.3771, 0.5275]], "relaxed_in": "r²SCAN", "starting_structure": "a calculated one from the Alexandria database"}, "values": {"conductivity_W_per_m_K": null}, "ground_state": {"method": "r²SCAN", "program": "our DFT code", "energy_above_hull_meV_per_atom": 0, "magnetic_order": "antiferromagnetic"}, "notes_on_the_results": {"notes": ["No conductivity was calculated, since the Boltzmann equation needs every phonon to be real.", "There are imaginary modes at 3 of the 8 wavevectors that were calculated. The lowest calculated mode is 76i cm⁻¹ at q = (1/2, 1/2, 0). It has 55% of its kinetic energy on O and 45% on Y. O moves furthest. So the crystal would distort at 0 K, unless zero-point motion prevents it. Heat can make such a structure stable, which harmonic phonons can't show.", "The remaining notes are on the crystal's structure and ground state.", "The crystal's relaxation began in space group C222_1 with 22 atoms in the primitive cell, and ended within 0.03 Å of the higher symmetry of space group Cmcm.", "Learned potentials relaxed some other structures of this formula and put them higher, and DFT didn't calculate them, so one may still be lower.", "In its magnetic order, a distortion strains the crystal by up to 0.6% and shifts atoms by up to 0.04 Å, which is averaged out in the structure that is given.", "Without a U, the gap in r²SCAN of a compound with moments on an open d shell can be several times too narrow.", "By the formula's charges, its Ir has four 5d electrons, and in an octahedron spin–orbit coupling usually leaves such an ion with no moment (J = 0). So the real crystal may well have no moments on Ir, and no order of them. In our tests K₂OsBr₆ and Ba₂YIrO₆ kept their moments even with the coupling, though both are really non-magnetic (Warzanowski et al., doi:10.1103/PhysRevB.108.125120, 2023; and Hammerath et al., arXiv:1707.06027, 2017)."]}, "run_times": {"this_property": ["Our DFT code, r²SCAN single point, 173 runs (spin-polarised): from 95 s (44 atoms, 128 k-points) to 11 min (88 atoms, 64 k-points) on 16 vCPUs (AMD EPYC), summing to 18 h.", "Our DFT code, PBEsol+U single point, 4 runs (44 atoms, spin-polarised): from 17 s (24 k-points) to 80 s (96 k-points) on 16 vCPUs (AMD EPYC), summing to 2.7 min.", "Our DFT code, PBEsol+U search for the lowest filling of the orbitals (44 atoms, 4 k-points, spin-polarised, light settings): 1.9 min on 4 vCPUs (AMD EPYC).", "Our DFT code, PBEsol+U relaxation (44 atoms, 36 k-points, spin-polarised, 7 steps): 67 s on 16 vCPUs (AMD EPYC).", "Our DFT code, PBEsol+U single point with band energies, 3 runs (44 atoms, 72 k-points, spin-polarised): from 47 s (bands at 10 k-points) to 97 s (bands at 90 k-points) on 16 vCPUs (AMD EPYC), summing to 3.6 min.", "Our DFT code, PBEsol+U DFPT permittivity and Born charges with their ground state (44 atoms, 72 k-points, 192-point k-mesh for the field's response in a reduced basis, spin-polarised): 26 min on 32 vCPUs (Intel Xeon).", "phonopy, phonon spectrum and thermal properties from given force constants (22 atoms): 7 s on 4 vCPUs (AMD EPYC).", "phonopy, phonon density of states from given force constants (22 atoms): 3 s on 4 vCPUs (AMD EPYC).", "Together these used 306 vCPU-hours."]}}